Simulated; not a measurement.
{"formula": "ZrAuGaSn", "space_group": "Pmmm", "property": "plasma frequency and Fermi velocity", "method": {"name": "r²SCAN", "program": "The DFT code and BoltzTraP2 26.3.1", "known_error": "In our tests on 28 metals, its plasma frequencies missed the measured ones by 13% in the median and were mostly too high, most of all in the magnets Fe and FeSn, at 1.7 and 2.6 times the measured."}, "notes": ["BoltzTraP2 interpolated the bands from 1088 irreducible k-points. The sums over the Fermi surface are at 300 K, without spin–orbit coupling. The plasma frequency is Drude's, unscreened. All electrons are taken to have one mean free path λ, which isn't calculated. Correlations that make electrons heavier are left out.", "The remaining notes are on the crystal's structure and ground state.", "r²SCAN puts grey tin, the reference for Sn, about 0.1 eV per atom too far below white tin, the metal (against the real difference in Mehl et al., arXiv:2010.07168). So a metal's formation energy can be about 0.1 eV too high for each Sn atom, as our fit to measured intermetallics also finds, with a wide scatter. That changes its energy above the hull only where elemental Sn is a competing phase."], "values": {"plasma_frequency_eV": 5.28, "rms_fermi_velocity_1e5_m_per_s": 7.4, "resistivity_times_mean_free_path_1e-16_ohm_m2": 14.2, "lowest_plasma_frequency_eV": 4.58, "highest_plasma_frequency_eV": 6.15, "resistivity_times_mean_free_path_along_best_axis_1e-16_ohm_m2": 10.8, "resistivity_times_mean_free_path_along_worst_axis_1e-16_ohm_m2": 17.5}, "structure": {"cell": {"a": 4.061, "b": 4.245, "c": 4.472}, "sites": [["Zr", "1a", 0, 0, 0], ["Au", "1g", 0, 0.5, 0.5], ["Ga", "1f", 0.5, 0.5, 0], ["Sn", "1d", 0.5, 0, 0.5]], "relaxed_in": "r²SCAN", "starting_structure": "a calculated one from the Alexandria database"}, "ground_state": {"method": "r²SCAN", "program": "dft", "energy_above_hull_meV_per_atom": 81, "magnetic_order": "none"}, "notes_on_the_results": {"notes": ["The plasma frequency is 6.15 eV along a, 4.99 along b and 4.58 along c, with a root mean square of 5.28. On their own k-mesh, these sums have 0.38 states per eV and atom at the Fermi level.", "The resistivity times λ is 10.8 × 10⁻¹⁶ Ω m² along a, 16.4 along b and 17.5 along c, with a harmonic mean of 14.2."]}, "run_times": {"this_property": ["r²SCAN single point with band energies, 4 runs (4 atoms, 588 k-points): from 7 s (bands at 432 k-points) to 13 s (bands at 320 k-points) on 4 vCPUs (AMD EPYC), summing to 38 s.", "r²SCAN single point with band energies (4 atoms, 588 k-points, bands at 1,088 k-points): 9 s on 16 vCPUs (AMD EPYC).", "BoltzTraP2, band interpolation and Boltzmann transport, 3 runs (4 atoms, 3 bands): from 6 s (164 irreducible k-points) to 14 s (1,088 irreducible k-points) on 4 vCPUs (AMD EPYC), summing to 27 s.", "Together these used 6.7 vCPU-minutes."]}}